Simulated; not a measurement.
{"material": "amorphous Co₈₉P₁₁", "nominal_atomic_percent": {"Co": 89.0, "P": 11.0}, "how_its_cells_were_made": "The learned potential PET-OMat-S 1.0 cooled 4 melts of about 100 atoms (starting temperature 1500 to 1800 K) at 17 to 170 K/ps, with its pressure corrected to DFT's, to 45% of their starting temperature, and then to 300 K in a few ps. VASP, in r²SCAN at one k-point, with collinear spin from a ferromagnetic start, then relaxed each glass's atoms and volume at 0 K. So fast a quench leaves more disorder than a real glass has, and the composition may really crystallise or unmix.", "cell": "Number 3 of 4. One cell's values scatter about the glass's.", "atoms_in_the_cell": {"Co": 89, "P": 11}, "structure": {"method": "A learned potential's quench, relaxed in r²SCAN by VASP.", "cubic_cell_side_angstrom": 10.293, "positions_angstrom": {"Co": [[9.54, 7.06, 6.79], [0.11, 3.77, 0.61], [9.94, 2.01, 2.47], [4.4, 5.78, 4.13], [3.01, 3.72, 7.02], [0.18, 5.81, 4.87], [7.5, 6.29, 7.85], [2.76, 4.32, 0.67], [8.1, 2.03, 0.67], [6.99, 7.94, 6.12], [5.54, 4.5, 7.97], [7.66, 4.54, 9.98], [7.65, 1.35, 5.77], [2.16, 0.58, 1.36], [8.59, 8.06, 2.19], [0.85, 3.4, 6.29], [5.9, 10.07, 6.13], [2.15, 8.25, 1.15], [1.49, 0.7, 3.67], [2.33, 4.6, 4.63], [3.57, 0.45, 9.49], [9.32, 5.92, 1.05], [5.92, 5.8, 5.92], [10.28, 1.21, 0.03], [0.07, 9.79, 1.98], [8.65, 5.96, 3.26], [6.82, 8.98, 8.38], [0.5, 7.17, 2.64], [2.14, 9.83, 7.75], [7.18, 3.66, 5.83], [3.79, 2.95, 9.01], [2.2, 2.8, 2.42], [4.66, 7.89, 5.34], [0.94, 7.68, 8.44], [1.31, 5.77, 6.95], [2.75, 7.69, 6.94], [3.23, 9.9, 5.43], [1.33, 4.25, 8.79], [4.25, 9.72, 1.35], [3.11, 8.08, 9.31], [8.1, 5.84, 5.45], [2.23, 7.16, 4.72], [5.14, 9.5, 3.79], [10.13, 10.12, 8.37], [6.02, 1.02, 2.36], [9.75, 5.79, 9.03], [6.63, 4.62, 3.76], [5.04, 4.47, 0.06], [1.34, 6.1, 0.27], [0.57, 4.68, 2.75], [4.65, 7.55, 2.47], [7.86, 1.03, 8.52], [6.64, 7.28, 3.84], [0.65, 8.87, 6.14], [9.57, 0.36, 4.57], [4.27, 2.01, 1.0], [9.54, 1.79, 6.87], [3.26, 5.63, 8.66], [6.54, 8.9, 1.84], [4.48, 3.23, 3.24], [6.13, 2.53, 9.6], [9.17, 3.74, 4.52], [4.75, 3.74, 5.54], [8.44, 9.79, 0.12], [5.83, 2.25, 7.14], [6.71, 6.04, 1.62], [2.83, 8.91, 3.21], [2.93, 2.22, 4.99], [9.07, 7.99, 4.62], [5.08, 7.05, 7.75], [9.28, 4.55, 7.04], [10.13, 8.08, 0.22], [3.86, 6.53, 0.52], [9.55, 2.98, 8.91], [7.75, 7.39, 10.21], [7.39, 9.76, 4.18], [5.34, 8.3, 10.12], [5.39, 1.59, 4.77], [3.75, 0.95, 3.16], [1.22, 0.92, 6.09], [6.3, 3.35, 1.66], [8.49, 3.97, 2.09], [3.65, 1.33, 7.03], [4.37, 9.2, 7.6], [7.58, 2.21, 3.57], [1.48, 1.91, 8.22], [6.2, 0.32, 0.12], [8.56, 9.6, 6.6], [2.55, 6.04, 2.53]], "P": [[2.01, 2.35, 0.08], [0.85, 2.78, 4.19], [5.55, 0.55, 8.38], [4.67, 5.1, 2.11], [1.42, 9.69, 9.93], [3.63, 5.78, 6.26], [0.73, 8.92, 3.96], [8.3, 0.32, 2.23], [7.6, 3.29, 8.02], [6.01, 6.21, 9.56], [8.89, 8.22, 8.52]]}}, "density": {"method": "The volume that VASP's r²SCAN gave after the learned potential's quench.", "known_error": "Against 31 measured amorphous metals it was 3% high on average, and its root-mean-square error in a change was 9%.", "g_per_cm3": 8.51}}